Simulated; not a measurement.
{"formula": "Ge4Se3S", "space_group": "P-1", "property": "a dopant's or impurity's charge states, levels and formation energy", "of": {"defect": "Mo on Ge's site", "site": ["Ge", "2i", 0.2418, 0.616, 0.6208]}, "series": ["Guests on Ge's site in Ge4Se3S (P-1)", "Mo on Ge's site in different crystals"], "results": {"r²SCAN+rVV10": {"method": {"name": "r²SCAN+rVV10 supercell at one k-point, searched from several starting structures in PBEsol, corrected for its size, and set against HSE06's band edges, with the energies of the states that are stable or nearly so from a larger supercell of 144 atoms at four k-points", "program": "VASP 6.6.1 for the supercells and the alignment of the band edges, and our DFT code for the host's permittivities, gap in HSE06 and competing phases, with our own scripts for the search, the relaxations and the size correction", "known_error": "As it's run here, against 33 measured levels of 4d and 5d metals on a site (21 in Si or Ge), this method was 0.18 eV off on average, or 14% of the gap (35% at worst), and mostly too high, where guessing mid-gap is 26% off. Any that it didn't find in the gap (5) count as at its edge. That passed our mark. The tests of the method as it's run here weren't blind: the calculation, and our rules for which values count, were refined after results on those cases had been seen, though nothing was fitted to them. Formation energies were checked only for 8 interstitial 3d metals in Si, and were 0.43 eV (16%) from measured ones on average, and mostly too low.", "formation_energies": "They are VASP's, all lowered by 0.02 eV, which is our DFT code's difference from it on single points at a charge of 0, each with its own elements. That is because VASP's PAW files here are lighter."}, "values": {"host_band_gap_in_HSE06_eV": 1.46, "stable_charges": [1, 0, -1, -2], "transition_levels": [{"charges": "+1/0", "above_valence_band_eV": 0.68, "below_conduction_band_eV": 0.77}, {"charges": "0/-1", "above_valence_band_eV": 0.92, "below_conduction_band_eV": 0.53}, {"charges": "-1/-2", "above_valence_band_eV": 1.18, "below_conduction_band_eV": 0.27}], "formation_energy_with_fermi_level_at_valence_band_top_eV": {"+2": 2.44, "+1": 2.09, "0": 2.77, "-1": 3.69, "-2": 4.88}, "formation_energy_with_fermi_level_in_mid_gap_eV": 2.77, "growth_for_these_energies": {"favours_the_defect": "most", "chemical_potentials_from_elements_at_0_K_eV": {"Mo": -1.78, "Ge": 0.0}, "in_equilibrium_with": ["the phases into which the crystal would decompose, in its place", "solid GeS₂ from the Materials Project", "solid MoS₂ from the Materials Project"]}, "unpaired_electrons": {"+1": 3, "0": 2, "-1": 1, "-2": 0}, "capture_of_a_carrier": {"check_of_the_relaxation_energy": {"method": "r²SCAN+rVV10 in VASP, on its own structures, corrected for each cell's size", "in_the_first_supercell_at_one_k_point_eV": 0.24, "in_144_atoms_with_four_k_points_eV": 0.23}, "charge_before": 1, "captures": "electron", "zero_phonon_line_eV": 0.77, "relaxation_energy_eV": 0.24, "mean_phonon_energy_meV": 21, "huang_rhys_factor": 11.3, "classical_barrier_to_nonradiative_capture_eV": 0.29, "emission_peak_if_radiative_eV": 0.53, "emission_width_at_300_K_eV": 0.27}}, "bader_charges": {"method": "Bader's partition of r²SCAN+rVV10's density in our DFT code, on VASP's structures and spins, in units of e. They are usually much smaller than formal charges.", "by_the_cell's_charge": {"+1": {"guest": 1.16, "atom_that_it_replaces": 0.74, "nearest_neighbours": [{"element": "Ge", "count": 2, "mean_charge": 0.67, "in_the_perfect_crystal": 0.74}, {"element": "Se", "count": 3, "mean_charge": -0.69, "in_the_perfect_crystal": -0.68}, {"element": "S", "count": 1, "mean_charge": -0.85, "in_the_perfect_crystal": -0.86}]}, "0": {"guest": 0.98, "atom_that_it_replaces": 0.74, "nearest_neighbours": [{"element": "Ge", "count": 2, "mean_charge": 0.63, "in_the_perfect_crystal": 0.74}, {"element": "Se", "count": 3, "mean_charge": -0.71, "in_the_perfect_crystal": -0.68}, {"element": "S", "count": 1, "mean_charge": -0.88, "in_the_perfect_crystal": -0.86}]}, "−1": {"guest": 0.83, "atom_that_it_replaces": 0.74, "nearest_neighbours": [{"element": "Ge", "count": 2, "mean_charge": 0.57, "in_the_perfect_crystal": 0.74}, {"element": "Se", "count": 3, "mean_charge": -0.71, "in_the_perfect_crystal": -0.68}, {"element": "S", "count": 1, "mean_charge": -0.9, "in_the_perfect_crystal": -0.86}]}, "−2": {"guest": 0.7, "atom_that_it_replaces": 0.74, "nearest_neighbours": [{"element": "Ge", "count": 2, "mean_charge": 0.5, "in_the_perfect_crystal": 0.74}, {"element": "Se", "count": 3, "mean_charge": -0.71, "in_the_perfect_crystal": -0.68}, {"element": "S", "count": 1, "mean_charge": -0.9, "in_the_perfect_crystal": -0.86}]}}}, "second_code": {"method": "Our DFT code repeated the stable states in r²SCAN+rVV10 as single points on VASP's structures and spins, with its own PAW files and its own energies of the elements. It then searched each for a lower electronic state, with the spin free and the atoms held. The structures, the band edges, any change in a larger supercell and any hydrogen-like estimate are taken from the first calculation, so those aren't checked.", "levels_above_valence_band": {"(+1/0)": {"VASP_eV": 0.68, "dft_eV": 0.69, "difference_as_percent_of_the_gap": 0.3}, "(0/−1)": {"VASP_eV": 0.92, "dft_eV": 0.94, "difference_as_percent_of_the_gap": 0.8}, "(−1/−2)": {"VASP_eV": 1.18, "dft_eV": 1.21, "difference_as_percent_of_the_gap": 1.6}}, "formation_energy_from_the_elements_in_mid_gap": {"VASP_eV": 1.01, "dft_eV": 0.99, "difference_as_percent": -1.9}, "search_by_charge": {"+1": "It found no state more than 0.05 eV lower.", "0": "It found no state more than 0.05 eV lower.", "−1": "It found no state more than 0.05 eV lower.", "−2": "It found no state more than 0.05 eV lower."}}, "g0w0": {"method": "Our DFT code ran G₀W₀ from r²SCAN, without spin–orbit coupling, on the host's own cell, with a k-mesh of 3×3×2, and on the defect's closed shells, with the supercell's 64 sites and one k-point. A closed shell's quasiparticle gives the level with the atoms held, and our own code corrects that for the cell's size, taking its charge as a point. VASP's energy of the relaxation that follows is added where an electron leaves, and subtracted where one arrives. A level that takes several electrons at once is the mean of its steps. These levels weren't converged in the cell's size or checked against measurements, and a d or f level can depend strongly on the functional from which G₀W₀ starts.", "host's_gap_eV": 1.6, "levels": {"(−1/−2)": {"r²SCAN+rVV10's_level_as_percent_of_HSE06's_gap": 81, "G₀W₀'s_level_above_its_valence_band_eV": 1.25, "as_percent_of_its_gap": 78, "steps": [{"from_charge": -2, "to_charge": -1, "G₀W₀'s_level_with_the_atoms_held_eV": 1.07, "r²SCAN+rVV10's_relaxation_energy_eV": 0.18, "change_in_a_larger_supercell_eV": -0.01}]}}}}, "HSE06": {"method": {"name": "HSE06 supercell at one k-point, with the atoms relaxed from where r²SCAN+rVV10 left them after a search in PBEsol, and corrected for its size, with r²SCAN+rVV10's changes of energy in a larger supercell of 144 atoms at four k-points", "program": "Our DFT code, after the semilocal runs in VASP 6.6.1, with our own scripts for the search, the relaxations and the size correction", "known_error": "As it's run here, against 33 measured levels of 4d and 5d metals on a site (21 in Si or Ge), this method was 0.12 eV off on average, or 10% of the gap (32% at worst), and mostly too high, where guessing mid-gap is 26% off. Any that it didn't find in the gap (6) count as at its edge. That passed our mark. The tests of the method as it's run here weren't blind: the calculation, and our rules for which values count, were refined after results on those cases had been seen, though nothing was fitted to them."}, "values": {"host_band_gap_eV": 1.47, "stable_charges": [1, 0, -1, -2], "transition_levels": [{"charges": "+1/0", "above_valence_band_eV": 0.75, "below_conduction_band_eV": 0.72}, {"charges": "0/-1", "above_valence_band_eV": 1.06, "below_conduction_band_eV": 0.4}, {"charges": "-1/-2", "above_valence_band_eV": 1.32, "below_conduction_band_eV": 0.14}], "capture_of_a_carrier": {"check_of_the_relaxation_energy": {"method": "r²SCAN+rVV10 in VASP, on its own structures, corrected for each cell's size", "in_the_first_supercell_at_one_k_point_eV": 0.27, "in_144_atoms_with_four_k_points_eV": 0.26}, "charge_before": 0, "captures": "hole", "zero_phonon_line_eV": 0.75, "relaxation_energy_eV": 0.25, "mean_phonon_energy_meV": 26, "huang_rhys_factor": 9.8, "classical_barrier_to_nonradiative_capture_eV": 0.24, "emission_peak_if_radiative_eV": 0.49, "emission_width_at_300_K_eV": 0.28}}}, "DD-RSH-CAM": {"method": {"name": "DD-RSH-CAM supercell at one k-point, with the atoms relaxed from where r²SCAN+rVV10 left them after a search in PBEsol, and corrected for its size, with r²SCAN+rVV10's changes of energy in a larger supercell of 144 atoms at four k-points", "program": "Our DFT code, after the semilocal runs in VASP 6.6.1, with our own scripts for the search, the relaxations and the size correction", "known_error": "As it's run here, against 31 measured levels of 4d and 5d metals on a site (21 in Si or Ge), this method was 0.17 eV off on average, or 13% of the gap (32% at worst), and mostly too high, where guessing mid-gap is 25% off. Any that it didn't find in the gap (6) count as at its edge. That passed our mark. It gave no value for 2 more. The tests of the method as it's run here weren't blind: the calculation, and our rules for which values count, were refined after results on those cases had been seen, though nothing was fitted to them."}, "values": {"host_band_gap_eV": 1.41, "stable_charges": [1, 0, -1, -2], "transition_levels": [{"charges": "+1/0", "above_valence_band_eV": 0.79, "below_conduction_band_eV": 0.62}, {"charges": "0/-1", "above_valence_band_eV": 1.1, "below_conduction_band_eV": 0.31}, {"charges": "-1/-2", "above_valence_band_eV": 1.35, "below_conduction_band_eV": 0.07}], "capture_of_a_carrier": {"check_of_the_relaxation_energy": {"method": "r²SCAN+rVV10 in VASP, on its own structures, corrected for each cell's size", "in_the_first_supercell_at_one_k_point_eV": 0.27, "in_144_atoms_with_four_k_points_eV": 0.26}, "charge_before": 0, "captures": "hole", "zero_phonon_line_eV": 0.79, "relaxation_energy_eV": 0.25, "mean_phonon_energy_meV": 25, "huang_rhys_factor": 9.8, "classical_barrier_to_nonradiative_capture_eV": 0.3, "emission_peak_if_radiative_eV": 0.55, "emission_width_at_300_K_eV": 0.28}}}}, "agreement": "The functionals r²SCAN+rVV10, HSE06 and DD-RSH-CAM agree that this defect can turn positive (a donor level) or negative (an acceptor level), and that it is stable at a charge of +1, 0, −1 and −2. A level counts here however deep it is, and needn't dope the crystal. Of the levels that can be compared, (0/−1) differs most: r²SCAN+rVV10, HSE06 and DD-RSH-CAM put it 63%, 72% and 78% of the way up their gaps, and differ by 15% of the gap. These results aren't independent: the hybrids start from r²SCAN+rVV10's structures and spins, or from each other's, and try no other charge, and r²SCAN+rVV10 takes HSE06's band edges.", "formation_energy_from_the_elements_in_mid_gap": {"about": "The guest comes from its element at 0 K, and any atom that it replaces returns to its own, so no compound limits their chemical potentials. The Fermi level is in the middle of HSE06's gap, and each method has its own lowest charge there. The elements have r²SCAN's structures and magnetic orders in each method, but for weak moments and moves worth under 0.05 eV, and any change that r²SCAN found in a larger supercell is added in each. Unless it's noted otherwise, the r²SCAN and rev-vdW-DF2 values are VASP's, shifted by our DFT code's difference from it on single points in r²SCAN. The HSE06 value comes from the same code and supercells as its levels, with no dispersion forces. The rev-vdW-DF2 value comes from single points in VASP on r²SCAN's structures and spins, at each charge within 0.5 eV of the lowest in r²SCAN. HSE06's and rev-vdW-DF2's formation energies haven't been checked against measurements. The charge in mid-gap is 0 in r²SCAN+rVV10, +1 in HSE06, 0 in rev-vdW-DF2. HSE06's value rests on elemental Mo, and a hybrid is poorly suited to a metal with partly filled d bands.", "r²SCAN+rVV10": {"program": "VASP, shifted towards our DFT code", "charge": 0, "energy_eV": 0.99}, "HSE06": {"program": "our DFT code", "charge": 1, "energy_eV": 0.81, "by_charge_with_fermi_level_at_valence_band_top_eV": {"+1": 0.07, "0": 0.82, "−1": 1.88, "−2": 3.21}}, "rev-vdW-DF2": {"program": "VASP, shifted towards our DFT code", "charge": 0, "energy_eV": 1.62}, "agreement": {"on_the_sign": "they agree", "spread_eV": 0.81, "spread_as_percent_of_the_mean_size": 71}}, "explaining_quantities": {"about": "These are for the first supercell, and the charges that came out stable, except those whose energy is only an estimate. Each functional relaxes from the last one's structure, and stops once it's predicted to gain under 8 meV more (16 in r²SCAN, after its first step), so distances may be a few hundredths of an Å off its own minimum, or still the last one's. One k-point can split bonds that should be equal, by as much as 6% for a soft centre in a narrow gap, and so a splitting of that size doesn't show a real distortion. A guest's move off its site may be false too. Orbitals are Kohn–Sham ones at the supercell's one k-point, which misses the band edges, and count from that functional's own valence-band top with no correction for the cell's charge, so they aren't transition levels. The nearest atoms needn't all be bonded.", "host_band_edges_on_r²SCAN+rVV10's_structure_with_the_mean_potentials_aligned": {"r²SCAN+rVV10": {"valence_band_top_eV": 0.0, "conduction_band_bottom_eV": 1.1}, "HSE06": {"valence_band_top_eV": -0.16, "conduction_band_bottom_eV": 1.3}}, "host_static_permittivity_in_r²SCAN_principal_values": [17.0, 17.6, 21.9], "r²SCAN+rVV10": {"moments_and_shares": "within VASP's atomic spheres", "nearest_atoms_of_the_replaced_atom_Å": {"S": [2.44], "Se": [2.57, 2.59]}, "by_charge": {"+1": {"nearest_atoms_Å": {"S": [2.44], "Se": [2.58, 2.63, 2.68], "Ge": [2.89, 2.93]}, "guest_off_its_site_Å": 0.77, "largest_move_of_a_host_atom_Å": 0.67, "the_cell's_moment_μB": 3, "moment_on_the_guest_μB": 2.38, "highest_filled_orbital": {"eV": -0.15, "percent_on_the_guest": 7}, "lowest_empty_orbital": {"eV": 0.87, "percent_on_the_guest": 54}}, "0": {"nearest_atoms_Å": {"S": [2.46], "Se": [2.59, 2.6, 2.72], "Ge": [2.71, 2.75]}, "guest_off_its_site_Å": 0.83, "largest_move_of_a_host_atom_Å": 0.7, "the_cell's_moment_μB": 2, "moment_on_the_guest_μB": 1.74, "highest_filled_orbital": {"eV": 0.37, "percent_on_the_guest": 54}, "lowest_empty_orbital": {"eV": 0.96, "percent_on_the_guest": 51}}, "-1": {"nearest_atoms_Å": {"S": [2.48], "Ge": [2.51, 2.64], "Se": [2.55, 2.62, 2.73]}, "guest_off_its_site_Å": 0.89, "largest_move_of_a_host_atom_Å": 0.77, "the_cell's_moment_μB": 1, "moment_on_the_guest_μB": 0.99, "highest_filled_orbital": {"eV": 0.43, "percent_on_the_guest": 58}, "lowest_empty_orbital": {"eV": 1.09, "percent_on_the_guest": 55}}, "-2": {"nearest_atoms_Å": {"Ge": [2.48, 2.49], "S": [2.51], "Se": [2.53, 2.61, 2.67]}, "guest_off_its_site_Å": 0.86, "largest_move_of_a_host_atom_Å": 0.79, "the_cell's_moment_μB": 0, "highest_filled_orbital": {"eV": 0.51, "percent_on_the_guest": 67}, "lowest_empty_orbital": {"eV": 1.29, "percent_on_the_guest": 14}}}}, "HSE06": {"moments_and_shares": "Hirshfeld's and Voronoi's, in our DFT code", "nearest_atoms_of_the_replaced_atom_Å": {"S": [2.43], "Se": [2.57, 2.57]}, "by_charge": {"+1": {"nearest_atoms_Å": {"S": [2.43], "Se": [2.56, 2.62, 2.67], "Ge": [2.89, 2.93]}, "guest_off_its_site_Å": 0.75, "largest_move_of_a_host_atom_Å": 0.67, "the_cell's_moment_μB": 3, "moment_on_the_guest_μB": 2.46, "highest_filled_orbital": {"eV": -0.16, "percent_on_the_guest": 3}, "lowest_empty_orbital": {"eV": 1.31, "percent_on_the_guest": 32}}, "0": {"nearest_atoms_Å": {"S": [2.46], "Se": [2.59, 2.59, 2.7], "Ge": [2.71, 2.75]}, "guest_off_its_site_Å": 0.83, "largest_move_of_a_host_atom_Å": 0.72, "the_cell's_moment_μB": 2, "moment_on_the_guest_μB": 1.74, "highest_filled_orbital": {"eV": 0.34, "percent_on_the_guest": 41}, "lowest_empty_orbital": {"eV": 1.47, "percent_on_the_guest": 25}}, "-1": {"nearest_atoms_Å": {"S": [2.47], "Ge": [2.51, 2.63], "Se": [2.55, 2.6, 2.7]}, "guest_off_its_site_Å": 0.9, "largest_move_of_a_host_atom_Å": 0.79, "the_cell's_moment_μB": 1, "moment_on_the_guest_μB": 0.99, "highest_filled_orbital": {"eV": 0.41, "percent_on_the_guest": 40}, "lowest_empty_orbital": {"eV": 1.61, "percent_on_the_guest": 22}}, "-2": {"nearest_atoms_Å": {"Ge": [2.47, 2.49], "S": [2.5], "Se": [2.54, 2.58, 2.64]}, "guest_off_its_site_Å": 0.86, "largest_move_of_a_host_atom_Å": 0.82, "the_cell's_moment_μB": 0, "highest_filled_orbital": {"eV": 0.46, "percent_on_the_guest": 50}, "lowest_empty_orbital": {"eV": 1.69, "percent_on_the_guest": 5}}}}, "DD-RSH-CAM": {"moments_and_shares": "Hirshfeld's and Voronoi's, in our DFT code", "nearest_atoms_of_the_replaced_atom_Å": {"S": [2.43], "Se": [2.57, 2.58]}, "by_charge": {"+1": {"nearest_atoms_Å": {"S": [2.43], "Se": [2.56, 2.63, 2.67], "Ge": [2.91, 2.94]}, "guest_off_its_site_Å": 0.74, "largest_move_of_a_host_atom_Å": 0.66, "the_cell's_moment_μB": 3, "moment_on_the_guest_μB": 2.52, "highest_filled_orbital": {"eV": -0.16, "percent_on_the_guest": 2}, "lowest_empty_orbital": {"eV": 1.31, "percent_on_the_guest": 27}}, "0": {"nearest_atoms_Å": {"S": [2.46], "Se": [2.58, 2.6, 2.7], "Ge": [2.73, 2.77]}, "guest_off_its_site_Å": 0.82, "largest_move_of_a_host_atom_Å": 0.71, "the_cell's_moment_μB": 2, "moment_on_the_guest_μB": 1.85, "highest_filled_orbital": {"eV": 0.4, "percent_on_the_guest": 39}, "lowest_empty_orbital": {"eV": 1.45, "percent_on_the_guest": 21}}, "-1": {"nearest_atoms_Å": {"S": [2.47], "Ge": [2.54, 2.65], "Se": [2.56, 2.59, 2.7]}, "guest_off_its_site_Å": 0.88, "largest_move_of_a_host_atom_Å": 0.78, "the_cell's_moment_μB": 1, "moment_on_the_guest_μB": 1.12, "highest_filled_orbital": {"eV": 0.47, "percent_on_the_guest": 39}, "lowest_empty_orbital": {"eV": 1.59, "percent_on_the_guest": 16}}, "-2": {"nearest_atoms_Å": {"S": [2.49], "Ge": [2.49, 2.51], "Se": [2.54, 2.57, 2.64]}, "guest_off_its_site_Å": 0.85, "largest_move_of_a_host_atom_Å": 0.82, "the_cell's_moment_μB": 0, "highest_filled_orbital": {"eV": 0.41, "percent_on_the_guest": 49}, "lowest_empty_orbital": {"eV": 1.65, "percent_on_the_guest": 4}}}}}, "structure": {"host": {"relaxed_in": "r²SCAN+rVV10", "relaxed_by": "our DFT code", "cell": {"a": 5.879, "b": 5.879, "c": 11.485, "alpha": 101.76, "beta": 102.22, "gamma": 100.71}, "sites": [["Ge", "2i", 0.1277, 0.246, 0.1248], ["Ge", "2i", 0.2418, 0.616, 0.6208], ["Ge", "2i", 0.2437, 0.8702, 0.3798], ["Ge", "2i", 0.3627, 0.2547, 0.8678], ["Se", "2i", 0.2075, 0.697, 0.1512], ["Se", "2i", 0.2975, 0.8064, 0.8498], ["Se", "2i", 0.3033, 0.2989, 0.3545], ["S", "2i", 0.1889, 0.2112, 0.6502]], "starting_structure": "an ordered model of a disordered alloy, made by putting other elements into a structure from the Materials Project or the Crystallography Open Database and relaxing it with the learned potential PET-OMat"}, "defect_in_r²SCAN+rVV10": {"supercell_vectors_Å": [[-11.759, 0.017, -0.021], [3.539, -2.952, -10.849], [-3.71, -11.548, 0.007]], "the_16_nearest_atoms_from_the_guest_by_charge_Å": {"+1": [["S", -0.14, -2.28, 0.86], ["Se", 2.36, 0.63, 0.84], ["Se", 1.22, -0.95, -2.13], ["Se", -0.61, 0.62, 2.54], ["Ge", -2.2, -0.3, -1.85], ["Ge", -0.08, 2.29, -1.82], ["Ge", -2.56, -2.66, 0.64], ["Se", -3.67, 0.68, 0.95], ["S", -2.39, 2.04, -2.29], ["Ge", 2.27, 3.21, 0.67], ["S", -1.34, 3.64, 1.0], ["Ge", 0.26, -2.5, 3.29], ["Ge", 3.75, -0.4, -1.77], ["Ge", 1.23, -3.54, -1.84], ["Ge", 2.62, 0.31, 3.4], ["Ge", 3.37, -2.61, 0.71]], "0": [["S", -0.12, -2.29, 0.91], ["Se", 2.36, 0.59, 0.91], ["Se", 1.25, -0.97, -2.06], ["Ge", -2.11, -0.26, -1.68], ["Se", -0.61, 0.63, 2.57], ["Ge", -0.11, 2.18, -1.67], ["Ge", -2.48, -2.65, 0.65], ["Se", -3.67, 0.69, 1.02], ["S", -2.43, 2.07, -2.2], ["Ge", 2.28, 3.11, 0.7], ["S", -1.35, 3.63, 1.06], ["Ge", 1.23, -3.55, -1.76], ["Ge", 0.26, -2.51, 3.33], ["Ge", 3.79, -0.43, -1.73], ["Ge", 3.34, -2.61, 0.79], ["Ge", 2.63, 0.29, 3.45]], "-1": [["S", -0.15, -2.29, 0.93], ["Ge", -2.0, -0.17, -1.51], ["Se", 1.29, -0.97, -1.98], ["Se", 2.35, 0.6, 0.99], ["Ge", -0.19, 2.12, -1.56], ["Se", -0.66, 0.63, 2.57], ["Ge", -2.5, -2.63, 0.69], ["S", -2.48, 2.11, -2.15], ["Ge", 2.25, 3.11, 0.75], ["Se", -3.77, 0.74, 1.1], ["S", -1.4, 3.67, 1.11], ["Ge", 1.23, -3.54, -1.72], ["Ge", 0.2, -2.48, 3.34], ["Ge", 3.83, -0.47, -1.71], ["Ge", 3.28, -2.56, 0.86], ["Ge", 2.54, 0.35, 3.53]], "-2": [["Ge", -0.17, 1.99, -1.48], ["Ge", -1.97, -0.2, -1.51], ["S", -0.11, -2.34, 0.89], ["Se", 1.28, -1.03, -1.93], ["Se", 2.36, 0.58, 0.95], ["Se", -0.67, 0.61, 2.51], ["Ge", -2.47, -2.62, 0.64], ["Ge", 2.23, 3.08, 0.7], ["S", -2.48, 2.08, -2.15], ["Se", -3.79, 0.74, 1.08], ["S", -1.43, 3.68, 1.12], ["Ge", 0.17, -2.5, 3.31], ["Ge", 1.24, -3.59, -1.75], ["Ge", 3.26, -2.56, 0.85], ["Ge", 3.83, -0.51, -1.76], ["Ge", 2.53, 0.35, 3.5]]}}}, "notes": {"on all the methods": ["Charges from +4 to −2 were calculated, in a supercell of 64 atoms whose images lie 11.8 Å apart. There, at one mean-value k-point, away from Γ, VASP relaxed 172 defect structures with PBEsol, and then, with r²SCAN+rVV10, the best at each charge that the defect held. A relaxation stops, often at its first step in the second functional, once it is predicted to gain under 4 meV more in the first or 8 meV in the second (16 after its first step), and that gain is counted. One that runs out of steps may have up to 50 meV left. The size correction (after Kumagai and Oba) uses a static permittivity of 17 to 22 by axis. Of the structures in PBEsol, 60 began from random distortions on the reported site, at charges of +2, +1, 0, −1 and −2. Where PBEsol left other forms near the best there, the lowest few were relaxed in r²SCAN+rVV10 too. Last, four in PBEsol began from the best structure of a nearby charge. That stage found no clearly lower state that is counted. Each of three sites of Ge had its own search through the charges. The numbers here are for the site Ge2, on which the defect costs least in r²SCAN+rVV10, to within 0.05 eV, at a charge of 0. Of the four sites that Ge has, only three were calculated.", "The levels on the other sites are only for information, and are from r²SCAN+rVV10's energies in the first supercell, counted from HSE06's valence-band top. On Ge1 it costs 0.28 eV more in mid-gap, and has (+1/0) at 0.74 eV; (0/−1) at 1.02 eV; (−1/−2) at 1.22 eV. On Ge3 it costs 0.18 eV more in mid-gap, and has (+1/0) at 0.74 eV; (0/−1) at 0.93 eV; (−1/−2) at 1.11 eV.", "Only the nearest neighbours are listed, so longer bonds may be left out.", "An element's sites are numbered in the order in which the structure lists them.", "Every value leaves out spin–orbit coupling, which in r²SCAN+rVV10 hardly changes the host's gap.", "The host was relaxed with its symmetry kept. On a coarser k-mesh that both codes took, VASP's gap with the supercell's PAW files differs from our DFT code's in HSE06 by −0.006 eV (−0.4%), and in DD-RSH-CAM by +0.026 eV (+1.8%).", "DD-RSH-CAM's share of exact exchange comes from the electronic permittivity in r²SCAN, and wasn't made self-consistent. Fitted to the screening in the random-phase approximation on r²SCAN's bands, its inverse range is 1.24 Å⁻¹.", "The search can still miss a lower structure. In 91 settled defects of a random sample, twelve further random starting structures at each charge that they held lowered the least energy at some Fermi level by over 0.1 eV in 11, in r²SCAN's first supercell. The median of those falls was 0.4 eV (17% of the gap), and the largest 1.9 eV. Counting unstable charges too, 27 of 424 states fell by over 0.1 eV. This record's values include no such further random structures.", "To scale any error here, 0.1 eV is 6.9% of this crystal's gap in HSE06. The tests and other runs of ours that the methods' notes cite mostly used earlier builds of the programs."], "on r²SCAN+rVV10": ["Aligned by the mean electrostatic potential, HSE06's valence-band top lies 0.16 eV below r²SCAN+rVV10's, and its conduction-band bottom 0.19 eV above r²SCAN+rVV10's, whose gap is 1.10 eV with the supercell's settings. Unless it is said below, a deep level stays put while those edges move, so its depth changes by that edge's shift.", "With r²SCAN+rVV10, VASP also relaxed the states that are stable or nearly so in a larger supercell, of 144 atoms whose images lie 15.6 Å apart, and corrected them likewise. That changed their energies by −0.08 eV at +1, −0.11 eV at 0, −0.14 eV at −1 and −0.15 eV at −2. In that cell they and the perfect crystal were last relaxed with four k-points in place of one, which by itself changed their energies by up to 0.07 eV. The results include those changes, while the structures and the relaxation that follows a capture are the first cell's. Any other charge takes the change of the nearest one that was repeated. Counting from the valence-band top, the first cell alone gave (+1/0) at 0.72 eV; (0/−1) at 0.95 eV; (−1/−2) at 1.20 eV. A still larger cell might move the formation energy by up to as much again, either way.", "At a charge of +1, with three unpaired electrons and 87% of the atoms' spin on one Mo, it has 1 S at 2.44 Å, 3 Se at 2.58 to 2.68 Å and 2 Ge at 2.89 to 2.93 Å, where Ge had 1 S at 2.44 Å and 2 Se at 2.57 Å, and lies 0.8 Å off the site. At a charge of 0, with two unpaired electrons and 85% of the atoms' spin on one Mo, it has 1 S at 2.46 Å, 3 Se at 2.59 to 2.72 Å and 2 Ge at 2.71 to 2.75 Å, where Ge had 1 S at 2.44 Å and 2 Se at 2.57 Å, and lies 0.8 Å off the site, and one Se atom has moved 0.7 Å towards the defect's site. At a charge of −1, with one unpaired electron and 82% of the atoms' spin on one Mo, it has 1 S at 2.48 Å, 2 Ge at 2.51 to 2.64 Å and 3 Se at 2.55 to 2.73 Å, where Ge had 1 S at 2.44 Å and 2 Se at 2.57 Å, and lies 0.9 Å off the site, and one Se atom has moved 0.8 Å towards the defect's site. At a charge of −2, it has 2 Ge at 2.49 Å, 1 S at 2.51 Å and 3 Se at 2.53 to 2.67 Å, where Ge had 1 S at 2.44 Å and 2 Se at 2.57 Å, and lies 0.9 Å off the site, and one Se atom has moved 0.8 Å towards the defect's site.", "These energies put the crystal 31 meV per atom above its competing phases of other formulas, so it is taken as level with them, which narrows the chemical potentials' range or fixes them.", "At a charge of +1 the defect can capture an electron from the conduction-band bottom, which frees 0.77 eV. The atoms then move, by 2.9 amu^½ Å in mass-weighted distance, and give 0.24 eV to phonons, so the emission peaks at 0.53 eV. Of that relaxation, 0.05 eV is the correction for the cell's size, mostly for the ions' polarisation beyond it. The motion and its forces are only those within the cell. By the forces that set off that motion, the phonons' mean energy is 21 meV, and so the Huang–Rhys factor is 11. That makes the band 0.17 eV wide at half its height in the cold, and 0.27 eV at 300 K. The two states' parabolas cross 0.29 eV up, which is the classical barrier to capture without light. Any error in HSE06's gap passes into these energies. Stiff modes rule the phonons' mean energy, so the Huang–Rhys factor is a lower bound. This isn't the light of a transition within Mo's own d or f shells, which wasn't calculated. In our tests of an earlier version of this method in GaN, emission peaks were 0.15 to 0.9 eV too low, or 4 to 26% of its gap.", "Where Mo has a partly filled d or f shell, its levels are less sure, since r²SCAN misplaces such a shell. That near the conduction-band bottom, and at so high a charge, (−1/−2) may not lie in the gap at all, given the error of the correction for the cell's size.", "With the Fermi level at the valence-band top, the formation energy is 3.55 eV at a charge of +4. By these runs that charge is never stable, and in a larger cell the defect may not keep it.", "The chemical potentials rest on energies at 0 K in r²SCAN+rVV10, by our DFT code, of the elements, the host and any competing phases, each relaxed within its symmetry and searched for lower magnetic states in small cells. Those phases were picked from lists of known and predicted crystals by earlier calculations and learned potentials' estimates, so one may have been missed. Unmeasured cells that seem to be only the host with a little of the guest weren't counted.", "The formation energy depends only on the difference between the two chemical potentials, and other pairs may give the same."], "on HSE06": ["Our DFT code then relaxed the perfect cell and six of the defect's structures in HSE06, on the same lattice but without dispersion forces. The perfect cell's atoms moved by up to 0.02 Å, which gained 0.02 eV, and the defect's structures were given the same moves beforehand. The valence-band top and the gap of 1.47 eV are HSE06's by our DFT code for the crystal's own cell, whose atoms were relaxed likewise, but on a k-mesh and with its symmetry kept. That widened the gap by 0.01 eV.", "At each structure's end our DFT code searched for a lower electronic state, with the net spin free. The atoms were held in that search, so it can miss a state that is lower only once they have moved. At a charge of +4 it found a state 0.04 eV lower, with a net moment of 0.0 μB, which isn't counted, since a carrier is in a band or a wide orbital there, which gains too much by exchange with itself in so small a cell.", "With r²SCAN+rVV10, VASP also relaxed the states that are stable or nearly so in a larger supercell, of 144 atoms whose images lie 15.6 Å apart, and corrected them likewise. That changed their energies by −0.08 eV at +1, −0.11 eV at 0, −0.14 eV at −1 and −0.15 eV at −2. In that cell they and the perfect crystal were last relaxed with four k-points in place of one, which by itself changed their energies by up to 0.07 eV. HSE06 wasn't run in that cell, and its energies at those charges are given the same changes. Any other charge takes the change of the nearest one that was repeated.", "As the Fermi level rises through the gap, the defect's charge goes from +1 to 0, then −1, then −2. (+1/0) lies 0.75 eV above the valence-band top and 0.72 eV below the conduction-band bottom. (0/−1) lies 1.06 eV above the valence-band top and 0.40 eV below the conduction-band bottom. (−1/−2) lies 1.32 eV above the valence-band top and 0.14 eV below the conduction-band bottom.", "Counting from the valence-band top, the study from r²SCAN+rVV10's energies, in HSE06's gap of 1.46 eV on r²SCAN's structure, has (+1/0) at 0.68 eV; (0/−1) at 0.92 eV; (−1/−2) at 1.18 eV.", "At a charge of +1, with three unpaired electrons and 81% of the atoms' spin on one Mo, it has 1 S at 2.43 Å, 3 Se at 2.56 to 2.67 Å and 2 Ge at 2.89 to 2.93 Å, where Ge had 1 S at 2.44 Å and 2 Se at 2.56 Å, and lies 0.8 Å off the site. At a charge of 0, with two unpaired electrons and 82% of the atoms' spin on one Mo, it has 1 S at 2.46 Å, 3 Se at 2.59 to 2.70 Å and 2 Ge at 2.71 to 2.75 Å, where Ge had 1 S at 2.44 Å and 2 Se at 2.56 Å, and lies 0.8 Å off the site, and one Se atom has moved 0.7 Å towards the defect's site. At a charge of −1, with one unpaired electron and 76% of the atoms' spin on one Mo, it has 1 S at 2.47 Å, 2 Ge at 2.51 to 2.63 Å and 3 Se at 2.55 to 2.70 Å, where Ge had 1 S at 2.44 Å and 2 Se at 2.56 Å, and lies 0.9 Å off the site, and one Se atom has moved 0.8 Å towards the defect's site. At a charge of −2, it has 2 Ge at 2.48 Å, 1 S at 2.50 Å and 3 Se at 2.54 to 2.64 Å, where Ge had 1 S at 2.44 Å and 2 Se at 2.56 Å, and lies 0.9 Å off the site, and one Se atom has moved 0.8 Å towards the defect's site.", "The defect's own relaxation in HSE06 gained 0.04 eV at +4, 0.04 eV at +2, 0.02 eV at +1, 0.02 eV at 0, 0.02 eV at −1 and 0.02 eV at −2.", "At a charge of 0 the defect can capture a hole from the valence-band top, which frees 0.75 eV. The atoms then move, by 2.7 amu^½ Å in mass-weighted distance, and give 0.25 eV to phonons, so the emission peaks at 0.49 eV. Of that relaxation, 0.05 eV is the correction for the cell's size, mostly for the ions' polarisation beyond it. The motion and its forces are only those within the cell. By the forces that set off that motion, the phonons' mean energy is 26 meV, and so the Huang–Rhys factor is 9.8. That makes the band 0.19 eV wide at half its height in the cold, and 0.28 eV at 300 K. The two states' parabolas cross 0.24 eV up, which is the classical barrier to capture without light. Any error in HSE06's gap passes into these energies. Stiff modes rule the phonons' mean energy, so the Huang–Rhys factor is a lower bound. This isn't the light of a transition within Mo's own d or f shells, which wasn't calculated. This hybrid's light, as it's calculated here, wasn't checked against measurement.", "Where Mo has a partly filled d or f shell, its levels are less sure, since its starting structures and spins come from semilocal functionals, and a hybrid too can misplace such a shell. That near the conduction-band bottom, and at so high a charge, (−1/−2) may not lie in the gap at all, given the error of the correction for the cell's size."], "on DD-RSH-CAM": ["Our DFT code then relaxed the perfect cell and six of the defect's structures in DD-RSH-CAM, on the same lattice but without dispersion forces. The perfect cell's atoms moved by up to 0.02 Å, which gained 0.01 eV, and the defect's structures were given the same moves beforehand. The valence-band top and the gap of 1.41 eV are DD-RSH-CAM's by our DFT code for the crystal's own cell, whose atoms were relaxed likewise, but on a k-mesh and with its symmetry kept. That hardly changed the gap. DD-RSH-CAM's share of exact exchange falls from 100% at short range to 8% at long range, which is the inverse of the crystal's electronic permittivity, and is half way between at 0.4 Å.", "At each structure's end our DFT code searched for a lower electronic state, with the net spin free. The atoms were held in that search, so it can miss a state that is lower only once they have moved. At a charge of +4 it found a state 0.19 eV lower, with a net moment of 0.0 μB, which isn't counted, since a carrier is in a band or a wide orbital there, which gains too much by exchange with itself in so small a cell.", "With r²SCAN+rVV10, VASP also relaxed the states that are stable or nearly so in a larger supercell, of 144 atoms whose images lie 15.6 Å apart, and corrected them likewise. That changed their energies by −0.08 eV at +1, −0.11 eV at 0, −0.14 eV at −1 and −0.15 eV at −2. In that cell they and the perfect crystal were last relaxed with four k-points in place of one, which by itself changed their energies by up to 0.07 eV. DD-RSH-CAM wasn't run in that cell, and its energies at those charges are given the same changes. Any other charge takes the change of the nearest one that was repeated.", "As the Fermi level rises through the gap, the defect's charge goes from +1 to 0, then −1, then −2. (+1/0) lies 0.79 eV above the valence-band top and 0.62 eV below the conduction-band bottom. (0/−1) lies 1.10 eV above the valence-band top and 0.31 eV below the conduction-band bottom. (−1/−2) lies 1.35 eV above the valence-band top and 0.07 eV below the conduction-band bottom.", "Counting from the valence-band top, the study from r²SCAN+rVV10's energies, in HSE06's gap of 1.5 eV, has (+1/0) at 0.68 eV; (0/−1) at 0.92 eV; (−1/−2) at 1.18 eV. That puts (+1/0) 0.77 eV, (0/−1) 0.53 eV and (−1/−2) 0.27 eV below HSE06's conduction-band bottom.", "At a charge of +1, with three unpaired electrons and 83% of the atoms' spin on one Mo, it has 1 S at 2.43 Å, 3 Se at 2.56 to 2.67 Å and 2 Ge at 2.91 to 2.94 Å, where Ge had 1 S at 2.44 Å and 2 Se at 2.57 Å, and lies 0.7 Å off the site. At a charge of 0, with two unpaired electrons and 83% of the atoms' spin on one Mo, it has 1 S at 2.46 Å, 3 Se at 2.58 to 2.70 Å and 2 Ge at 2.73 to 2.77 Å, where Ge had 1 S at 2.44 Å and 2 Se at 2.57 Å, and lies 0.8 Å off the site, and one Se atom has moved 0.7 Å towards the defect's site. At a charge of −1, with one unpaired electron and 74% of the atoms' spin on one Mo, it has 1 S at 2.47 Å, 2 Ge at 2.54 to 2.65 Å and 3 Se at 2.56 to 2.70 Å, where Ge had 1 S at 2.44 Å and 2 Se at 2.57 Å, and lies 0.9 Å off the site, and one Se atom has moved 0.8 Å towards the defect's site. At a charge of −2, it has 2 Ge at 2.50 Å, 1 S at 2.49 Å and 3 Se at 2.54 to 2.64 Å, where Ge had 1 S at 2.44 Å and 2 Se at 2.57 Å, and lies 0.9 Å off the site, and one Se atom has moved 0.8 Å towards the defect's site.", "The defect's own relaxation in DD-RSH-CAM gained 0.04 eV at +4, 0.04 eV at +2, 0.03 eV at +1, 0.02 eV at 0, 0.03 eV at −1 and 0.03 eV at −2.", "At a charge of 0 the defect can capture a hole from the valence-band top, which frees 0.79 eV. The atoms then move, by 2.7 amu^½ Å in mass-weighted distance, and give 0.25 eV to phonons, so the emission peaks at 0.55 eV. Of that relaxation, 0.05 eV is the correction for the cell's size, mostly for the ions' polarisation beyond it. The motion and its forces are only those within the cell. By the forces that set off that motion, the phonons' mean energy is 25 meV, and so the Huang–Rhys factor is 9.8. That makes the band 0.18 eV wide at half its height in the cold, and 0.28 eV at 300 K. The two states' parabolas cross 0.30 eV up, which is the classical barrier to capture without light. Any error in DD-RSH-CAM's gap passes into these energies. Stiff modes rule the phonons' mean energy, so the Huang–Rhys factor is a lower bound. This isn't the light of a transition within Mo's own d or f shells, which wasn't calculated. This hybrid's light, as it's calculated here, wasn't checked against measurement.", "Where Mo has a partly filled d or f shell, its levels are less sure, since its starting structures and spins come from semilocal functionals, and a hybrid too can misplace such a shell. That near the conduction-band bottom, and at so high a charge, (−1/−2) may not lie in the gap at all, given the error of the correction for the cell's size."]}, "run_times": ["HSE06 single point, with a search for lower states, in our DFT code, 2 runs (64 atoms): 206 to 343 s each on 8 vCPUs (AMD EPYC).", "HSE06 relaxation, with a search for lower states, in our DFT code, 7 runs (64 atoms): 131 to 2,077 s each on 8 vCPUs (AMD EPYC, Intel Xeon).", "HSE06 band edges of the host in our DFT code (16 atoms): 18 s on 16 vCPUs (AMD EPYC).", "HSE06 relaxation of the host's own cell in our DFT code (16 atoms): 236 s on 8 vCPUs (Intel Xeon).", "HSE06 band edges of the host in our DFT code (16 atoms): 35 s on 8 vCPUs (AMD EPYC).", "DD-RSH-CAM single point, with a search for lower states, in our DFT code, 2 runs (64 atoms): 311 to 373 s each on 8 vCPUs (AMD EPYC).", "DD-RSH-CAM relaxation, with a search for lower states, in our DFT code, 7 runs (64 atoms): 286 to 3,028 s each on 8 vCPUs (AMD EPYC, Intel Xeon).", "DD-RSH-CAM band edges of the host in our DFT code (16 atoms): 32 s on 16 vCPUs (AMD EPYC).", "DD-RSH-CAM relaxation of the host's own cell in our DFT code (16 atoms): 495 s on 8 vCPUs (Intel Xeon).", "DD-RSH-CAM band edges of the host in our DFT code (16 atoms): 177 s on 8 vCPUs (Intel Xeon).", "HSE06 single point of a reference in our DFT code, 2 runs (1 to 2 atoms): 11 to 16 s each on 8 vCPUs (AMD EPYC).", "r²SCAN+rVV10 single point, with a search for lower states, in our DFT code, 5 runs (64 atoms): 91 to 227 s each on 8 vCPUs (AMD EPYC, Intel Xeon).", "r²SCAN+rVV10 single point of a reference in our DFT code, 2 runs (1 to 2 atoms): 3 to 4 s each on 8 vCPUs (AMD EPYC).", "G₀W₀ of the host in our DFT code (16 atoms): 109 s on 16 vCPUs (Intel Xeon).", "G₀W₀ of a doped supercell in our DFT code (64 atoms): 131 s on 16 vCPUs (Intel Xeon)."]}